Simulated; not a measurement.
{"formula": "Rb2HoPuTe4", "space_group": "P2/m", "property": "effective masses", "method": {"name": "r²SCAN+rVV10 without spin–orbit coupling or phonons, as the bare bands' conductivity masses, averaged over each edge's carriers at 300 K", "program": "Our DFT code and BoltzTraP2 26.3.1", "known_error": "We have no test on magnets or on bands as narrow as its electrons', whose masses depend strongly on the functional, and whose real carriers often hop as small polarons."}, "notes": ["A carrier's mass is the harmonic mean over directions.", "The distance to the next band is the least at one k-point, among the states within 0.1 eV of the edge.", "Real 4f levels, which are left out, can lie within the gap, and then take the place of a band edge.", "The moments are held in their order, which a real crystal may have lost at 300 K. Another order, even of nearly the same energy, can halve or double a heavy mass.", "Values are capped at 50 mₑ. A heavier mass is only rough, and the interpolation's noise can make it far too light.", "In reality an actinide's 5f bands are much changed by spin–orbit coupling and by correlation, which are left out, so the figures for any edge that is made of them are only a rough guide.", "The remaining notes are on the crystal's structure and ground state.", "Ho is calculated as trivalent, with its 4f electrons held in the core, so their moment and levels are left out. Its PAW file is pslibrary's, regenerated with an added f projector that was set by agreement with VASP.", "A partly filled 5f shell has several states in r²SCAN, and a calculation can end in one that is up to 0.1 eV per atom above the lowest, with another gap and another ranking of the magnetic orders.", "Spin–orbit coupling, which is left out, splits the 5f bands of plutonium, and may change the band gap markedly.", "With moments on an open 5f shell, the gap in r²SCAN+rVV10 was typically one to two thirds of HSE06's in our tests, both without spin–orbit coupling, which may narrow them.", "r²SCAN+rVV10 can choose the wrong magnetic order, or give one to a crystal that really has none."], "caution": "Some of these results are doubtful; see the notes after them.", "values": {"electron_mass_mₑ": 12, "electron_masses_by_direction_mₑ": {"along b": 5.0, "at 6° from a": 23, "at 6° from the normal to the ab plane": "over 50"}, "electron_density_of_states_mass_mₑ": 10, "effective_density_of_conduction_states_at_300_K_per_cm3": 8.4e+20, "distance_to_the_next_conduction_band_of_its_spin_eV": 0.0, "hole_mass_mₑ": 1.2, "hole_masses_by_direction_mₑ": {"at 4° from a": 0.52, "along b": 2.2, "at 4° from the normal to the ab plane": 6.4}, "hole_density_of_states_mass_mₑ": 1.3, "effective_density_of_valence_states_at_300_K_per_cm3": 3.5e+19, "distance_to_the_next_valence_band_of_its_spin_eV": 0.08}, "structure": {"cell": {"a": 7.892, "b": 4.519, "c": 8.793, "beta": 107.23}, "sites": [["Rb", "1a", 0, 0, 0], ["Rb", "1e", 0.5, 0.5, 0], ["Ho", "1f", 0, 0.5, 0.5], ["Pu", "1g", 0.5, 0, 0.5], ["Te", "2m", 0.2271, 0, 0.7012], ["Te", "2n", 0.2585, 0.5, 0.2968]], "relaxed_in": "r²SCAN+rVV10", "starting_structure": "a calculated one from the Alexandria database"}, "ground_state": {"method": "r²SCAN+rVV10", "program": "our DFT code", "energy_above_hull_meV_per_atom": 1, "magnetic_order_without_4f_moments": "antiferromagnetic"}, "notes_on_the_results": {"notes": ["Electrons: 4.98 mₑ along b, 23.2 at 6° from a and 78 at 6° from the normal to the ab plane, with a harmonic mean of 11.7. Their density-of-states mass, with all bands and valleys, is 10.4 mₑ. At the edge's own wavevector, the next band of its spin lies 0.10 eV higher. Among the states within 0.1 eV of the edge, that vertical distance falls to zero.", "The gap of these bands, 0.80 eV, is well under HSE06's, 1.95, so their edges may be other states than the real ones, or have other shapes.", "The magnetic cell is twice as large as the crystal's primitive cell. That folds the bands, so the next band can be the same one, brought from another wavevector.", "The remaining notes are on the crystal's structure and ground state.", "The ground state's moments on plutonium are the spins alone, without the orbital moments that spin–orbit coupling brings. The real moments on plutonium, and their order, may be quite different, or they may vanish."]}, "run_times": {"this_property": ["Our DFT code, r²SCAN+rVV10 single point with band energies, 6 runs (16 atoms, 64 k-points, spin-polarised): from 75 s (bands at 32 k-points) to 2.9 min (bands at 320 k-points) on 16 vCPUs (AMD EPYC), summing to 13 min.", "BoltzTraP2, band interpolation and Boltzmann transport (16 atoms, 12 bands, 472 irreducible k-points): 12 s on 4 vCPUs (AMD EPYC).", "Together these used 3.6 vCPU-hours."]}}